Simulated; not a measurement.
{"formula": "K3NdV2O8", "space_group": "P2_1/m", "property": "Bader charges", "method": {"name": "r²SCAN, with Bader's analysis of the density", "program": "our DFT code", "known_error": "In our tests on ten compounds of lanthanides with 4f in the core, our DFT code's charge on the lanthanide was 0.03 to 0.08 e higher than VASP's, and no other element's differed by more."}, "notes": ["Sites are numbered by element in the order of the structure's list, and are given only where an element's atoms differ by 0.05 e or more.", "A Bader charge is not an oxidation state: in a salt it's usually smaller, and in an alloy it also counts how the atoms share the space.", "Our own script averages the atoms' charges, and gives any maximum of the density on a bond between two like atoms of a non-metal or metalloid to those atoms.", "The remaining notes are on the crystal's structure and ground state.", "Nd is calculated as trivalent, with its 4f electrons held in the core, so their moment and levels are left out. Its PAW file is pslibrary's, regenerated with an added f projector that was set by agreement with VASP.", "The gap in r²SCAN is usually too narrow, but the 4f levels that are left out, above all Pr's and Tb's, can really lie inside a wide gap, and make the real one narrower still."], "caution": "The crystal's structure or ground state is in some doubt; see the notes after the results.", "values": {"mean_charges_e": {"K": 0.86, "Nd": 2.28, "V": 2.21, "O": -1.16}, "charges_of_unlike_sites_e": {"O1": -1.16, "O2": -1.13, "O3": -1.17, "O4": -1.09, "O5": -1.17, "O6": -1.2}, "mean_basin_volumes_Å3": {"K": 19.1, "Nd": 16.5, "V": 7.3, "O": 16.6}}, "structure": {"cell": {"a": 7.532, "b": 5.927, "c": 9.912, "beta": 90.72}, "sites": [["K", "2e", 0.0052, 0.25, 0.1911], ["K", "2e", 0.3129, 0.25, 0.9198], ["K", "2e", 0.8643, 0.25, 0.5875], ["Nd", "2e", 0.507, 0.25, 0.2921], ["V", "2e", 0.3062, 0.25, 0.5763], ["V", "2e", 0.7416, 0.25, 0.9134], ["O", "2e", 0.2088, 0.25, 0.4196], ["O", "2e", 0.5266, 0.25, 0.5437], ["O", "2e", 0.6726, 0.25, 0.0779], ["O", "2e", 0.9636, 0.25, 0.9073], ["O", "4f", 0.2497, 0.0129, 0.6652], ["O", "4f", 0.3386, 0.5127, 0.1672]], "relaxed_in": "r²SCAN", "starting_structure": "a calculated one from the Materials Project"}, "ground_state": {"method": "r²SCAN", "program": "our DFT code", "energy_above_hull_meV_per_atom": 0, "magnetic_order_without_4f_moments": "none"}, "notes_on_the_results": {"notes": ["The remaining notes are on the crystal's structure and ground state.", "Learned potentials relaxed some other structures of this formula and put them higher, and DFT didn't calculate them, so one may still be lower."]}, "run_times": {"this_property": ["Our DFT code, r²SCAN single point with Bader charges (28 atoms, 90 k-points): 21 s on 16 vCPUs (AMD EPYC)."]}}